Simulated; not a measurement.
{"material": "amorphous Al₀.₈Ga₀.₂O₁.₅ on monolayer MoSe₂", "family": "amorphous insulators on monolayer channels", "design": {"channel": "MoSe2", "host": "Al", "guest": "Ga", "share": 0.2, "nitrogen": 0}, "what": "one periodic stack of amorphous Al₀.₈Ga₀.₂O₁.₅ and monolayer MoSe₂, with two interfaces", "formula": "Al48Ga12Mo12H8O94Se24", "method": "A stack is periodic, with one perfect trigonal prismatic sheet of 12 formula units between the two faces of a film of the insulator. The film was melted and quenched alone by the learned potential PET-MAD, with every mass set to 25 u, and four hydrogens on each face, which extra anions balance (two H₂O in an oxide). Restraints kept it within 21 Å, the anions apart, and each hydrogen on an anion near its face. That potential, with D3's dispersion, laid the sheet on the film and set the stack's height. Then r²SCAN+rVV10 relaxed its atoms for up to about eight steps at Γ, and r²SCAN at one other k-point lined up the sheet and the film's middle by the potentials at their atoms. The insulator's edges are medians over 6 cells of the glass alone, which PET-MAD quenched and r²SCAN relaxed. They are from PBE0 with 1/ε∞ of exact exchange, in one snapshot of PET-MAD's zero-point and 300 K vibrations. The sheet is cut from the 2H crystal, as r²SCAN+rVV10 relaxes that. Its edges are the free sheet's in HSE06, each moved as spin–orbit coupling moves r²SCAN's. The code is our DFT code, but for the crystal, the spin–orbit shifts and the glass's ε∞, which are VASP's.", "check_against_measurements": {"summary": "This method failed its check, against 20 barriers for holes by photoemission on MoS₂ and WS₂ of one or more layers. A change of insulator was 1.31 eV off (root mean square), where 0.5 was allowed and predicting no change gives 1.28. The values were 1.0 eV off, and the worst, one each of TiO₂ and ZnO, 2.5 eV. Three changes of channel on silica were 0.95 eV off, against 0.57. Six conduction edges by internal photoemission were from 0.4 eV too low to 1.4 eV too high. These figures are from before hydrogen was tethered to the anions in the melt. The channel's gap, which the barrier for electrons subtracts, is unchecked, as are the density, the permittivity and the bonds.", "properties": {}}, "caveats": ["The barriers rest on the dipoles of the film's faces, which the potential and the assumed amount of hydrogen set, and the standard errors leave that out. The potential feels no long-range field, and nothing keeps a film unpolarised. So a stack's barriers are for the film's middle, between faces whose own can differ by 2 eV. An insulator that is grown on a sheet may meet it quite differently, and its screening of the sheet's gap isn't included.", "A stack has a gap if r²SCAN gives it over 0.3 eV at its one k-point. The others are averaged in, and the mean is unsound if they are the majority.", "By our own rule, a cell is partly crystallised if its cations' strongest Bragg peak is over half a perfect crystal's. Glassy ones have 0.15 to 0.4 of it, and some lie between.", "The hybrid's gaps of these glasses can miss those of real films by about 2 eV either way. Silica's is 9.9 eV against a measured 8.9 (Afanas'ev and Stesmans, 2000).", "The quick quench leaves defects in some films, such as molecules of water, or silicon with under four anions."], "this_stack": {"electron_barrier_ev": 1.662, "hole_barrier_ev": 3.142, "r2scan_gap_at_one_k_point_ev": 1.991}, "mean_of_all_stacks": {"electron_barrier_ev": 1.09, "hole_barrier_ev": 3.712, "percent_with_a_gap": 100.0}, "partly_crystallised": false, "strongest_bragg_peak_of_the_cations": 0.235, "closest_pair_across_without_hydrogen": {"atoms": "Se–O", "angstrom": 2.87}, "hydrogens_on_no_anion": 0, "oxygens_with_two_or_more_hydrogens": 2, "quench_ps": 14.7, "structure_from_learned_potential": {"lattice_angstrom": [[11.46, 0.0, 0.0], [-5.73, 9.924, 0.0], [0.0, 0.0, 26.308]], "sites_fractional": [["Mo", 0.1385, 0.6441, 0.0535], ["Se", 0.8059, 0.3116, 0.9902], ["Se", 0.8047, 0.3096, 0.1151], ["Mo", 0.3052, 0.9771, 0.0538], ["Se", 0.9723, 0.6458, 0.9909], ["Se", 0.9715, 0.6433, 0.1169], ["Mo", 0.1389, 0.1458, 0.0545], ["Se", 0.8064, 0.8109, 0.9907], ["Se", 0.8037, 0.8116, 0.1168], ["Mo", 0.306, 0.478, 0.0532], ["Se", 0.9733, 0.1446, 0.9905], ["Se", 0.9703, 0.144, 0.1164], ["Mo", 0.4702, 0.8085, 0.0518], ["Se", 0.1393, 0.4784, 0.9903], ["Se", 0.1387, 0.4775, 0.1161], ["Mo", 0.4714, 0.311, 0.0535], ["Se", 0.1378, 0.9788, 0.9932], ["Se", 0.139, 0.9783, 0.1173], ["Mo", 0.6383, 0.6444, 0.0533], ["Se", 0.3047, 0.3102, 0.9907], ["Se", 0.3064, 0.3127, 0.1168], ["Mo", 0.8048, 0.9773, 0.053], ["Se", 0.4721, 0.6425, 0.9894], ["Se", 0.4721, 0.6449, 0.1158], ["Mo", 0.6373, 0.1429, 0.0524], ["Se", 0.304, 0.8102, 0.9903], ["Se", 0.3057, 0.8103, 0.1159], ["Mo", 0.8053, 0.4781, 0.0534], ["Se", 0.47, 0.1435, 0.99], ["Se", 0.4724, 0.1441, 0.1159], ["Mo", 0.9714, 0.8109, 0.0547], ["Se", 0.6383, 0.4773, 0.9906], ["Se", 0.6386, 0.4781, 0.1162], ["Mo", 0.9729, 0.3109, 0.0531], ["Se", 0.6387, 0.9769, 0.9891], ["Se", 0.6343, 0.974, 0.1136], ["O", 0.0587, 0.7232, 0.5041], ["Al", 0.5028, 0.485, 0.6762], ["Ga", 0.0277, 0.554, 0.4787], ["Al", 0.6018, 0.3803, 0.3852], ["Ga", 0.5345, 0.678, 0.4234], ["O", 0.7181, 0.5641, 0.3694], ["O", 0.7573, 0.1668, 0.2931], ["Al", 0.5893, 0.5579, 0.3156], ["O", 0.8615, 0.664, 0.5858], ["O", 0.3714, 0.9173, 0.8156], ["Al", 0.4121, 0.6946, 0.2976], ["Al", 0.2263, 0.9167, 0.8271], ["O", 0.1608, 0.0196, 0.5255], ["O", 0.8308, 0.2789, 0.6839], ["O", 0.3263, 0.4269, 0.6704], ["O", 0.3935, 0.9284, 0.6342], ["O", 0.1647, 0.0096, 0.3503], ["Al", 0.8215, 0.3147, 0.3295], ["Al", 0.1056, 0.8216, 0.3438], ["O", 0.3349, 0.3396, 0.8366], ["Al", 0.0223, 0.3641, 0.5609], ["O", 0.7631, 0.4379, 0.657], ["Al", 0.7404, 0.1044, 0.5275], ["O", 0.7392, 0.7421, 0.7444], ["O", 0.6871, 0.1981, 0.4895], ["O", 0.0218, 0.6368, 0.3309], ["Ga", 0.8353, 0.8854, 0.5074], ["O", 0.7074, 0.3011, 0.3785], ["Al", 0.3327, 0.5547, 0.7211], ["O", 0.5819, 0.8222, 0.6433], ["O", 0.7554, 0.0899, 0.2045], ["Al", 0.2341, 0.6123, 0.6096], ["Al", 0.007, 0.6596, 0.5673], ["Al", 0.0481, 0.2718, 0.3817], ["O", 0.102, 0.5244, 0.246], ["Ga", 0.4643, 0.8466, 0.7889], ["O", 0.2039, 0.3607, 0.416], ["Al", 0.3904, 0.9441, 0.2964], ["O", 0.5229, 0.6433, 0.2841], ["O", 0.3214, 0.6865, 0.7619], ["O", 0.253, 0.2358, 0.5914], ["Al", 0.0704, 0.0847, 0.3282], ["O", 0.2587, 0.6216, 0.3371], ["O", 0.8282, 0.8694, 0.6583], ["Al", 0.3247, 0.3612, 0.3735], ["O", 0.6498, 0.2959, 0.2198], ["Ga", 0.2115, 0.8674, 0.645], ["O", 0.9756, 0.0508, 0.2721], ["O", 0.5713, 0.4752, 0.5536], ["Al", 0.7081, 0.7846, 0.8048], ["O", 0.1275, 0.9538, 0.6307], ["O", 0.5049, 0.6258, 0.7114], ["O", 0.7356, 0.5951, 0.2713], ["Ga", 0.8509, 0.088, 0.2573], ["Al", 0.666, 0.1584, 0.2344], ["Al", 0.6997, 0.5065, 0.6026], ["Al", 0.6745, 0.4172, 0.2636], ["O", 0.5073, 0.3506, 0.6358], ["Al", 0.2377, 0.454, 0.4722], ["O", 0.4159, 0.5466, 0.4732], ["Al", 0.108, 0.0566, 0.5873], ["O", 0.8609, 0.4317, 0.4588], ["O", 0.5951, 0.1952, 0.7308], ["O", 0.6061, 0.181, 0.6331], ["O", 0.9285, 0.7817, 0.3501], ["Al", 0.5944, 0.303, 0.6826], ["Ga", 0.8053, 0.7432, 0.4062], ["O", 0.5873, 0.9864, 0.5588], ["O", 0.4319, 0.1464, 0.5554], ["Al", 0.7766, 0.2996, 0.6204], ["O", 0.0474, 0.0001, 0.8806], ["Al", 0.529, 0.9416, 0.3765], ["O", 0.6631, 0.6496, 0.4584], ["Ga", 0.3274, 0.0871, 0.3845], ["O", 0.1152, 0.3524, 0.5138], ["O", 0.6126, 0.394, 0.4565], ["Al", 0.7116, 0.1249, 0.7205], ["Al", 0.8661, 0.093, 0.7906], ["O", 0.0096, 0.5098, 0.5489], ["Al", 0.3883, 0.2271, 0.8278], ["O", 0.6905, 0.7821, 0.5532], ["Ga", 0.5449, 0.7991, 0.5738], ["Al", 0.5307, 0.4798, 0.4884], ["O", 0.7137, 0.8437, 0.3986], ["Ga", 0.7317, 0.5668, 0.7584], ["O", 0.706, 0.6286, 0.8254], ["Al", 0.0447, 0.0015, 0.8063], ["O", 0.172, 0.8165, 0.713], ["O", 0.5477, 0.2566, 0.8326], ["O", 0.1682, 0.7993, 0.4054], ["Al", 0.7167, 0.3671, 0.5001], ["O", 0.8224, 0.4428, 0.295], ["O", 0.446, 0.7878, 0.4129], ["Al", 0.0189, 0.8107, 0.7375], ["O", 0.0488, 0.144, 0.6438], ["O", 0.0577, 0.8396, 0.8031], ["Al", 0.4279, 0.3093, 0.5729], ["Al", 0.9431, 0.0214, 0.6886], ["O", 0.8532, 0.231, 0.5733], ["Al", 0.4612, 0.8462, 0.6736], ["O", 0.4836, 0.0409, 0.2424], ["Al", 0.8137, 0.0296, 0.4151], ["O", 0.051, 0.5251, 0.7135], ["Ga", 0.1124, 0.8869, 0.4713], ["O", 0.9355, 0.9401, 0.5664], ["O", 0.2424, 0.0785, 0.8125], ["O", 0.0446, 0.1705, 0.8041], ["Al", 0.8147, 0.7903, 0.6005], ["O", 0.8355, 0.0622, 0.7241], ["O", 0.1899, 0.8921, 0.8927], ["O", 0.4705, 0.5292, 0.3722], ["O", 0.96, 0.0847, 0.3752], ["O", 0.0228, 0.9705, 0.735], ["O", 0.9118, 0.231, 0.4246], ["O", 0.9345, 0.8564, 0.4569], ["O", 0.5781, 0.809, 0.8207], ["Al", 0.6654, 0.75, 0.6853], ["O", 0.8546, 0.9426, 0.8173], ["O", 0.7975, 0.017, 0.4863], ["Al", 0.1995, 0.3188, 0.8027], ["O", 0.7402, 0.391, 0.5659], ["O", 0.182, 0.2624, 0.3334], ["O", 0.7859, 0.4288, 0.7719], ["O", 0.3055, 0.6758, 0.672], ["O", 0.3682, 0.6816, 0.5674], ["O", 0.1364, 0.428, 0.613], ["O", 0.4382, 0.028, 0.3576], ["O", 0.181, 0.5722, 0.4504], ["O", 0.8968, 0.644, 0.7225], ["O", 0.2159, 0.424, 0.757], ["O", 0.3797, 0.306, 0.5037], ["Al", 0.0895, 0.5375, 0.3126], ["Ga", 0.2597, 0.7052, 0.4016], ["Al", 0.7673, 0.2413, 0.4291], ["Al", 0.3229, 0.1343, 0.5034], ["Al", 0.8818, 0.4651, 0.7126], ["O", 0.4111, 0.2715, 0.3901], ["Al", 0.8554, 0.6119, 0.3212], ["Al", 0.4975, 0.06, 0.5908], ["O", 0.5769, 0.4298, 0.7241], ["O", 0.2923, 0.03, 0.4506], ["O", 0.6555, 0.6179, 0.6411], ["O", 0.222, 0.8556, 0.2934], ["Al", 0.1883, 0.3093, 0.635], ["O", 0.6791, 0.0617, 0.4018], ["O", 0.5536, 0.9435, 0.7256], ["O", 0.7572, 0.1656, 0.791], ["O", 0.339, 0.6883, 0.2346], ["Al", 0.6676, 0.2631, 0.7912], ["O", 0.5516, 0.3813, 0.3121], ["O", 0.9971, 0.3724, 0.3406], ["O", 0.1403, 0.7042, 0.6097], ["Al", 0.189, 0.6736, 0.7243], ["O", 0.4894, 0.8683, 0.3135], ["H", 0.4401, 0.0788, 0.2222], ["H", 0.3839, 0.6675, 0.2079], ["H", 0.232, 0.6182, 0.2334], ["H", 0.0365, 0.532, 0.2259], ["H", 0.9561, 0.9476, 0.8928], ["H", 0.1017, 0.9583, 0.8939], ["H", 0.6526, 0.5635, 0.8509], ["H", 0.2652, 0.9106, 0.9141]]}, "structure_after_r2scan": {"lattice_angstrom": [[11.46, 0.0, 0.0], [-5.73, 9.924, 0.0], [0.0, 0.0, 26.308]], "sites_fractional": [["Mo", 0.1012, 0.6065, 0.0543], ["Se", 0.7684, 0.2736, 0.9906], ["Se", 0.7699, 0.2738, 0.1162], ["Mo", 0.268, 0.9397, 0.0549], ["Se", 0.9348, 0.608, 0.9915], ["Se", 0.9346, 0.605, 0.1183], ["Mo", 0.1022, 0.1074, 0.055], ["Se", 0.7695, 0.7738, 0.9916], ["Se", 0.7672, 0.7738, 0.1184], ["Mo", 0.2686, 0.4399, 0.0541], ["Se", 0.9356, 0.1059, 0.9911], ["Se", 0.9353, 0.1071, 0.1174], ["Mo", 0.4341, 0.7727, 0.0536], ["Se", 0.1022, 0.4406, 0.9908], ["Se", 0.1015, 0.4393, 0.1171], ["Mo", 0.4353, 0.2745, 0.0545], ["Se", 0.0998, 0.939, 0.9935], ["Se", 0.102, 0.9406, 0.1187], ["Mo", 0.6021, 0.6073, 0.0544], ["Se", 0.2682, 0.2727, 0.9911], ["Se", 0.2691, 0.2746, 0.1179], ["Mo", 0.768, 0.94, 0.0545], ["Se", 0.4354, 0.6062, 0.9907], ["Se", 0.4347, 0.607, 0.1172], ["Mo", 0.6021, 0.1063, 0.054], ["Se", 0.2674, 0.7731, 0.9911], ["Se", 0.2681, 0.7729, 0.1174], ["Mo", 0.7682, 0.4402, 0.0542], ["Se", 0.4348, 0.107, 0.9916], ["Se", 0.4356, 0.1074, 0.1174], ["Mo", 0.9341, 0.7728, 0.0558], ["Se", 0.6017, 0.4407, 0.9911], ["Se", 0.6023, 0.4411, 0.1176], ["Mo", 0.9355, 0.2731, 0.0537], ["Se", 0.6018, 0.9398, 0.9906], ["Se", 0.5992, 0.9377, 0.1167], ["O", 0.0653, 0.73, 0.5043], ["Al", 0.5123, 0.4938, 0.6763], ["Ga", 0.0338, 0.5611, 0.4789], ["Al", 0.6082, 0.3871, 0.385], ["Ga", 0.5403, 0.6842, 0.4236], ["O", 0.7248, 0.571, 0.3695], ["O", 0.7636, 0.1742, 0.2916], ["Al", 0.5946, 0.5635, 0.3157], ["O", 0.8694, 0.6713, 0.5856], ["O", 0.3866, 0.9341, 0.8124], ["Al", 0.4158, 0.6991, 0.2977], ["Al", 0.2436, 0.9356, 0.8257], ["O", 0.1687, 0.0262, 0.5258], ["O", 0.8388, 0.2868, 0.6838], ["O", 0.336, 0.4351, 0.6702], ["O", 0.402, 0.9361, 0.6339], ["O", 0.1701, 0.0157, 0.3502], ["Al", 0.827, 0.321, 0.3286], ["Al", 0.1101, 0.8276, 0.3445], ["O", 0.3465, 0.3541, 0.8351], ["Al", 0.0306, 0.3707, 0.5608], ["O", 0.7724, 0.4468, 0.6571], ["Al", 0.748, 0.1123, 0.5273], ["O", 0.7485, 0.7506, 0.744], ["O", 0.6943, 0.2056, 0.4893], ["O", 0.0256, 0.6422, 0.3327], ["Ga", 0.8444, 0.8947, 0.5073], ["O", 0.7137, 0.3078, 0.378], ["Al", 0.3423, 0.5641, 0.7206], ["O", 0.5902, 0.8294, 0.6429], ["O", 0.7506, 0.0865, 0.2039], ["Al", 0.2424, 0.6199, 0.6095], ["Al", 0.0151, 0.6668, 0.5676], ["Al", 0.0549, 0.2793, 0.3807], ["O", 0.1074, 0.5348, 0.2459], ["Ga", 0.4753, 0.8569, 0.7879], ["O", 0.2103, 0.3687, 0.4154], ["Al", 0.3937, 0.9473, 0.2966], ["O", 0.5225, 0.6429, 0.284], ["O", 0.331, 0.6964, 0.7616], ["O", 0.2622, 0.2431, 0.5918], ["Al", 0.0756, 0.0906, 0.3276], ["O", 0.263, 0.6281, 0.3371], ["O", 0.8367, 0.8778, 0.6579], ["Al", 0.3308, 0.3671, 0.3734], ["O", 0.6533, 0.3009, 0.2199], ["Ga", 0.22, 0.8757, 0.6449], ["O", 0.9797, 0.0592, 0.2716], ["O", 0.5799, 0.4828, 0.5533], ["Al", 0.7202, 0.7948, 0.8046], ["O", 0.1337, 0.9598, 0.6307], ["O", 0.5143, 0.6344, 0.7114], ["O", 0.74, 0.6015, 0.2716], ["Ga", 0.8534, 0.0927, 0.2554], ["Al", 0.6671, 0.1618, 0.2338], ["Al", 0.7075, 0.5136, 0.6026], ["Al", 0.6796, 0.4235, 0.2632], ["O", 0.5178, 0.3599, 0.6357], ["Al", 0.2437, 0.4602, 0.4719], ["O", 0.4219, 0.553, 0.4731], ["Al", 0.116, 0.0643, 0.5876], ["O", 0.8671, 0.4383, 0.4589], ["O", 0.6047, 0.204, 0.731], ["O", 0.6145, 0.1893, 0.6329], ["O", 0.9336, 0.7894, 0.3495], ["Al", 0.6037, 0.3115, 0.683], ["Ga", 0.8114, 0.7506, 0.4062], ["O", 0.5956, 0.9943, 0.5587], ["O", 0.4396, 0.1538, 0.5554], ["Al", 0.7852, 0.3076, 0.6204], ["O", 0.0649, 0.0195, 0.8797], ["Al", 0.5356, 0.9475, 0.3763], ["O", 0.6693, 0.6562, 0.4582], ["Ga", 0.3332, 0.0933, 0.3842], ["O", 0.1213, 0.3571, 0.5133], ["O", 0.6195, 0.4017, 0.4563], ["Al", 0.721, 0.1334, 0.7204], ["Al", 0.8759, 0.1021, 0.7904], ["O", 0.0183, 0.5169, 0.5491], ["Al", 0.4015, 0.2431, 0.8255], ["O", 0.6991, 0.7901, 0.5528], ["Ga", 0.5537, 0.8067, 0.5736], ["Al", 0.5373, 0.487, 0.4883], ["O", 0.7201, 0.8514, 0.3984], ["Ga", 0.7423, 0.5761, 0.7584], ["O", 0.721, 0.6407, 0.8253], ["Al", 0.0568, 0.0139, 0.8057], ["O", 0.1826, 0.8258, 0.7131], ["O", 0.5586, 0.2683, 0.8327], ["O", 0.1734, 0.8057, 0.4059], ["Al", 0.7228, 0.3746, 0.5002], ["O", 0.8281, 0.4498, 0.2945], ["O", 0.4514, 0.7935, 0.4125], ["Al", 0.0306, 0.8209, 0.7381], ["O", 0.0572, 0.1517, 0.6435], ["O", 0.0726, 0.8536, 0.8035], ["Al", 0.4368, 0.3174, 0.5729], ["Al", 0.9518, 0.029, 0.6884], ["O", 0.8608, 0.2385, 0.5731], ["Al", 0.4704, 0.8547, 0.6732], ["O", 0.4855, 0.045, 0.2428], ["Al", 0.821, 0.038, 0.4147], ["O", 0.0606, 0.5348, 0.7111], ["Ga", 0.1196, 0.8938, 0.4714], ["O", 0.9437, 0.9483, 0.5664], ["O", 0.256, 0.0952, 0.809], ["O", 0.055, 0.1817, 0.8031], ["Al", 0.8226, 0.7975, 0.6002], ["O", 0.8449, 0.0705, 0.724], ["O", 0.2163, 0.9222, 0.892], ["O", 0.4769, 0.5347, 0.3726], ["O", 0.9675, 0.0916, 0.3753], ["O", 0.033, 0.9795, 0.7346], ["O", 0.9182, 0.2388, 0.4234], ["O", 0.9421, 0.8636, 0.4567], ["O", 0.5896, 0.8194, 0.8193], ["Al", 0.6743, 0.7588, 0.6852], ["O", 0.8669, 0.9528, 0.817], ["O", 0.8063, 0.0261, 0.4859], ["Al", 0.2093, 0.3294, 0.8015], ["O", 0.7483, 0.3985, 0.5659], ["O", 0.1884, 0.2684, 0.3331], ["O", 0.7959, 0.4372, 0.7714], ["O", 0.3151, 0.6837, 0.6716], ["O", 0.3764, 0.6891, 0.5672], ["O", 0.1458, 0.4357, 0.6126], ["O", 0.4426, 0.0318, 0.3576], ["O", 0.1871, 0.5787, 0.4507], ["O", 0.9083, 0.6544, 0.7231], ["O", 0.2232, 0.434, 0.756], ["O", 0.387, 0.3132, 0.5038], ["Al", 0.0937, 0.5449, 0.3124], ["Ga", 0.2648, 0.7111, 0.4018], ["Al", 0.7739, 0.2491, 0.4288], ["Al", 0.3301, 0.1416, 0.5035], ["Al", 0.8914, 0.4739, 0.7123], ["O", 0.4173, 0.2777, 0.39], ["Al", 0.8605, 0.6186, 0.3212], ["Al", 0.5059, 0.0681, 0.5907], ["O", 0.5862, 0.4384, 0.7243], ["O", 0.2987, 0.0378, 0.4503], ["O", 0.6644, 0.6265, 0.6408], ["O", 0.2254, 0.8586, 0.2941], ["Al", 0.1974, 0.3171, 0.6353], ["O", 0.6851, 0.0685, 0.4015], ["O", 0.5647, 0.9533, 0.7245], ["O", 0.7667, 0.1738, 0.7912], ["O", 0.3443, 0.695, 0.2348], ["Al", 0.6777, 0.2716, 0.7915], ["O", 0.5579, 0.3879, 0.3123], ["O", 0.003, 0.379, 0.3395], ["O", 0.1494, 0.7122, 0.6096], ["Al", 0.1981, 0.6819, 0.7241], ["O", 0.4945, 0.8729, 0.3135], ["H", 0.4394, 0.077, 0.221], ["H", 0.3888, 0.6728, 0.2082], ["H", 0.2371, 0.6273, 0.233], ["H", 0.0394, 0.5361, 0.2249], ["H", 0.9745, 0.9684, 0.8929], ["H", 0.1223, 0.9815, 0.8936], ["H", 0.6813, 0.5818, 0.8539], ["H", 0.2925, 0.9442, 0.9132]]}, "definitions": "The barrier for holes is the channel's valence edge less the insulator's, and that for electrons is the insulator's conduction edge less the channel's. By our own rule, the glass's valence edge passes over one filled level for every 20 anions, which in oxides usually puts it 0.2 to 0.7 eV under the highest, and with nitrogen can put it further. Its conduction edge passes over up to as many empty levels that are spread over fewer than ten atoms.", "run_times": ["r²SCAN and HSE06 on the channel in our DFT code, 2 runs (3 to 12 atoms): 10 to 58 s each on 16 vCPUs (AMD EPYC).", "melt, quench and vibrations of the glass with PET-MAD, 6 runs (125 atoms): 2,874 to 4,564 s each on 4 vCPUs (AMD EPYC).", "r²SCAN relaxation of the glass in our DFT code, 6 runs (125 atoms): 117 to 201 s each on 16 vCPUs (AMD EPYC).", "levels of the glass in our DFT code, once with HSE06 and twice with dielectric-dependent PBE0, 6 runs (125 atoms): 174 to 413 s each on 16 vCPUs (AMD EPYC, Intel Xeon).", "melt and quench of the film with PET-MAD, 16 runs (162 atoms): 1,390 to 3,641 s each on 4 vCPUs (AMD EPYC, Intel Xeon).", "relaxation of the sheet on the film with PET-MAD and D3, 16 runs (198 atoms): 428 to 922 s each on 4 vCPUs (AMD EPYC, Intel Xeon).", "r²SCAN+rVV10 relaxation of the stack in our DFT code, 16 runs (198 atoms): 62 to 133 s each on 16 vCPUs (AMD EPYC)."]}